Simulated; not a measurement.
{"formula": "SnTa2O6", "space_group": "C2/c", "property": "spin–orbit splittings at the band edges", "method": {"name": "r²SCAN with spin–orbit coupling", "program": "dft", "known_error": "In our tests on 11 semiconductors with no atom heavier than tellurium, r²SCAN's split-off energies were typically 5% under the measured ones (in Carrier and Wei, arXiv:cond-mat/0403409), while its gaps are usually too narrow, and its spin splittings have had only one test against measurement (Sakano et al., arXiv:1205.3005)."}, "notes": ["The bands, and so the gap, were made self-consistent with spin–orbit coupling, with no atom moved.", "The crystal has an inversion, which with time reversal keeps every level twofold, so no band's spins are split.", "Coordinates of k are in the reciprocal axes of the conventional cell.", "The remaining notes are on the crystal's structure and ground state.", "The gap in r²SCAN is typically 20 to 30% too narrow, by our tests."], "values": {"r²SCAN_gap_without_the_coupling_eV": 2.45, "r²SCAN_gap_with_the_coupling_eV": 2.4, "valence_top_at": "zone-boundary point k = (1, 0, 0)", "conduction_bottom_at": "near k = (0.86, 0.2, −0.06)", "valence_spin_splitting_meV": 0, "valence_spin_splitting_coefficient_α_eV_Å": 0, "conduction_spin_splitting_meV": 0, "conduction_spin_splitting_coefficient_α_eV_Å": 0}, "structure": {"cell": {"a": 17.264, "b": 4.87, "c": 5.556, "beta": 91.38}, "sites": [["Sn", "4e", 0, 0.2289, 0.25], ["Ta", "8f", 0.1699, 0.2434, 0.6635], ["O", "8f", 0.073, 0.08, 0.5945], ["O", "8f", 0.1442, 0.4594, 0.9279], ["O", "8f", 0.2188, 0.062, 0.3515]], "relaxed_in": "r²SCAN", "starting_structure": "a calculated one from the Materials Project"}, "ground_state": {"method": "r²SCAN", "program": "dft", "energy_above_hull_meV_per_atom": 0, "magnetic_order": "none"}, "notes_on_the_results": {"notes": ["Without the coupling, neither edge is a threefold level that lies clear of the other bands, so no split-off energy is given.", "The remaining notes are on the crystal's structure and ground state.", "The crystal's relaxation began in space group Cc with 18 atoms in the primitive cell, and ended within 0.03 Å of the higher symmetry of space group C2/c."]}, "run_times": {"this_property": ["r²SCAN+SOC single point with band energies (18 atoms, 36 k-points, with a search for the band edges): 5.5 min on 16 vCPUs (AMD EPYC)."]}}